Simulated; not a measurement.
{"formula": "NaSbF6", "space_group": "Fm-3m", "property": "Seebeck coefficient against doping and temperature", "of": {"carriers": "holes"}, "method": {"name": "Boltzmann equation at a constant relaxation time, on HSE06's bands with spin–orbit coupling, as our own script fitted them to its levels and r²SCAN's", "program": "The DFT code and BoltzTraP2 26.3.1", "known_error": "In our only tests with gaps over 1 eV in r²SCAN, on three oxides and TiCoSb, whose gaps reach 2.2 eV, it fell short of all 14 measured coefficients, typically by a third."}, "notes": ["BoltzTraP2 interpolated the bands from 30 k-points that symmetry leaves distinct, and misses further points near the edges by about 1 meV.", "Each mass is that of one parabolic band with as many holes and the same conductivity or Seebeck coefficient.", "While one sign of carrier conducts, the coefficient depends on how the relaxation time changes with energy, and not on its length. The second set of values has scattering in proportion to the density of states, which in doped crystals missed measurements by more, nearly always falling short, and sometimes had the wrong sign.", "Doping only moves the Fermi level in the static crystal's bands, which is crude at 10²¹ per cm³. Phonon drag and polarons are left out, and whether the crystal can be so doped or so heated isn't calculated.", "The remaining notes are on the crystal's structure and ground state.", "A real form can lie above another if it is made at high pressure or temperature. DFT can also misrank two forms, as r²SCAN puts rutile above anatase, and hcp Co above bcc.", "The gap of a halide in r²SCAN is typically 25 to 35% too narrow, by our tests."], "caution": "Some of these results are doubtful; see the notes after them.", "structure": {"cell": {"a": 8.315}, "sites": [["Na", "4a", 0, 0, 0], ["Sb", "4b", 0.5, 0.5, 0.5], ["F", "24e", 0.2726, 0, 0]], "relaxed_in": "r²SCAN", "starting_structure": "a calculated one from the Materials Project"}, "values": {"net_doping_per_cm3": [1e+18, 1e+19, 1e+20, 1e+21], "seebeck_coefficient_microvolt_per_K": {"300 K": [838, 640, 442, 243], "600 K": [884, 685, 487, 288], "900 K": [904, 705, 507, 308]}, "seebeck_coefficient_with_scattering_by_density_of_states_microvolt_per_K": {"300 K": [812, 613, 415, 219], "600 K": [872, 673, 475, 277], "900 K": [900, 702, 504, 305]}, "conductivity_over_relaxation_time_1e18_per_ohm_m_s": {"300 K": [0.0037, 0.037, 0.37, 3.6], "600 K": [0.0026, 0.026, 0.26, 2.5], "900 K": [0.0019, 0.019, 0.19, 1.9]}, "fermi_level_below_the_valence_band_top_eV": {"300 K": [-0.2, -0.14, -0.08, -0.01], "600 K": [-0.44, -0.33, -0.21, -0.08], "900 K": [-0.71, -0.53, -0.35, -0.17]}, "conductivity_mass_in_electron_masses": {"300 K": [7.5, 7.5, 7.6, 7.8], "600 K": [11, 11, 11, 11], "900 K": [15, 15, 15, 15]}, "seebeck_mass_in_electron_masses": {"300 K": [14, 14, 14, 14], "600 K": [10, 10, 10, 10], "900 K": [8.0, 8.0, 8.0, 7.8]}, "highest_power_factor_over_relaxation_time_1e10_W_per_m_K2_s": {"300 K": 21, "600 K": 21, "900 K": 18}, "doping_at_that_power_factor_per_cm3": {"300 K": 1e+21, "600 K": 1e+21, "900 K": 1e+21}, "seebeck_coefficient_at_that_power_factor_microvolt_per_K": {"300 K": 243, "600 K": 288, "900 K": 308}, "gap_of_these_bands_eV": 7.7}, "ground_state": {"method": "r²SCAN", "program": "dft", "energy_above_hull_meV_per_atom": 7, "magnetic_order": "none"}, "notes_on_the_results": {"notes": ["The holes are so heavy that they may hop rather than move in bands, which the calculation assumes.", "The bands are r²SCAN's, corrected by a fit to HSE06's own levels at 37 k-points. Near the edges the fit misses a point that is left out of it by about 2 meV, on average.", "The bands have a gap of 7.70 eV, against a gap of 6.25 eV in r²SCAN with spin–orbit coupling.", "Within 0.3 eV of their top, the valence bands have maxima at Γ (one valley, shared by 2 bands) and at Γ (one valley, 0.04 eV lower).", "The highest power factor is sought among the dopings of 10¹⁷ to 10²¹ per cm³ that give the coefficient the carriers' own sign, and leave the Fermi level within 0.5 eV of the gap. At 300, 600 and 900 K it is still rising at one of those limits.", "The remaining notes are on the crystal's structure and ground state.", "The crystal lies 7 meV per atom above another structure of this formula, one built by analogy with a form of NaBiF₆, in space group R-3."]}, "run_times": {"this_property": ["r²SCAN+SOC single point with band energies, 2 runs (8 atoms, 4×4×4 k-mesh): 12 s (bands at 8 k-points) and 17 s (bands at 20 k-points) on 4 vCPUs (Intel Xeon).", "r²SCAN+SOC single point with band energies (8 atoms, 4×4×4 k-mesh, bands at 38 k-points): 6 s on 16 vCPUs (AMD EPYC).", "Gaussian-process model of a hybrid's correction to the bands, 3 runs: 2 s each on 4 vCPUs (AMD EPYC), summing to 6 s.", "HSE06+SOC single point with band energies, 2 runs (8 atoms, 4×4×4 k-mesh, light settings): 41 s (bands at 11 k-points) and 54 s (bands at 18 k-points) on 16 vCPUs (AMD EPYC).", "BoltzTraP2, band interpolation and Boltzmann transport (8 atoms, 12 bands, 30 irreducible k-points): 7 s on 4 vCPUs (AMD EPYC).", "BoltzTraP2, band interpolation and search for valleys (8 atoms, 12 bands, 30 irreducible k-points): 2 s on 4 vCPUs (AMD EPYC).", "Together these used 30 vCPU-minutes."]}}